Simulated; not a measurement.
{"formula": "Ba3ThSe7", "space_group": "Imm2", "property": "the band gap in LAK, TASK, mTASK or HLE17, semilocal stand-ins for a hybrid", "method": {"name": "a meta-GGA made for gaps, starting from the crystal as relaxed in r²SCAN+rVV10", "program": "VASP 6.6.1", "settings": {"functional": "LAK"}, "run_in": "LAK", "in_general": "Each meta-GGA is self-consistent on the ground state's structure and magnetic order, without spin–orbit coupling. Against measured gaps, our mean signed errors for s–p semiconductors and for insulators over 4.5 eV were: TASK +0.1 and −0.5 eV, mTASK +0.4 and +0.5, LAK −0.2 and −2.4, HLE17 −0.3 and −1.7, and r²SCAN −0.6 and −2.5. All were low for oxides with empty d shells, and TASK averaged −0.7 in oxides and fluorides. VASP gives the levels, and our own scripts find the band edges. Any check in GPAW calls Libxc through a wrapper of our own for LAK and HLE17, and makes some of its PAW files afresh."}, "values": {"band_gap_in_LAK_in_eV": 1.44, "excess_of_the_least_direct_gap_over_the_band_gap_in_LAK_in_eV": 0.02}, "structure": {"cell": {"a": 5.825, "b": 12.484, "c": 9.534}, "sites": [["Ba", "2a", 0, 0, 0], ["Ba", "4d", 0, 0.2605, 0.2917], ["Th", "2b", 0, 0.5, 0.9072], ["Se", "2a", 0, 0, 0.3493], ["Se", "4c", 0.2955, 0, 0.699], ["Se", "4d", 0, 0.2664, 0.9479], ["Se", "4d", 0, 0.4046, 0.6113]], "relaxed_in": "r²SCAN+rVV10", "starting_structure": "a calculated one from the Materials Project"}, "notes_on_the_results": {"notes": ["Band gap in LAK, by VASP, on the structure that r²SCAN+rVV10 gave: 1.44 eV, indirect, from a point near k = (0.51, 0, 0) to the zone-boundary point k = (0.5, 0.5, 0). At their nearest, the two edges' k-points lie 0.25 Å⁻¹ apart. The least direct gap is 1.45 eV, at a point near k = (0.5, 0, 0). Here k is in the reciprocal axes of the conventional cell.", "Band gap in r²SCAN+rVV10 itself, by our DFT code in the ground state: 1.18 eV, indirect, from a point near k = (0.51, 0, 0) to the zone-boundary point k = (0.5, 0.5, 0)."]}, "run_times": {"this_calculation": ["VASP, LAK ground state and band-edge search (11 atoms, 32 k-points): 4.9 min on 16 vCPUs (AMD EPYC)."]}}